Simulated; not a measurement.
{"formula": "HgF", "space_group": "I4/mmm", "property": "relaxed structure and ground state", "method": {"name": "AM05", "program": "VASP 6.6.1", "in_general": "The crystal is relaxed with density functional theory in VASP, a plane-wave PAW code, using AM05, a GGA functional, with spin. DFT starts from a learned potential's guess (PET-MAD or PET-OMat) where that lies near the starting structure, and from the starting structure too where the guess goes far. A few collinear magnetic orders are tried wherever a moment survives, and the relaxation keeps the starting symmetry unless such an order lowers it. All this is at 0 K, for perfectly ordered crystals, without zero-point energy, spin–orbit coupling, a Hubbard U or long-range dispersion forces. VASP gives the energies, forces and stresses, and our own optimiser moves the atoms and the cell, with the stress corrected for the finite cutoff."}, "structure": {"cell": {"a": 3.802, "c": 10.8}, "sites": [["Hg", "4e", 0, 0, 0.1169], ["F", "4e", 0, 0, 0.3123]], "relaxed_in": "AM05", "starting_structure": "a measured one from the Crystallography Open Database", "before_relaxation": {"space_group": "I4/mmm", "cell": {"a": 3.66, "c": 10.9}, "sites": [["Hg", "4e", 0, 0, 0.111], ["F", "4e", 0, 0, 0.323]]}}, "values": {"volume_Å3_per_atom": 19.52, "density_g_per_cm3": 9.34, "band_gap_eV": 2.13, "least_direct_gap_eV": 2.83, "magnetic_order": "none"}, "measured": ["Measured at an unlisted temperature: a = 3.660 Å and c = 10.900 Å (Wyckoff, Crystal Structures, volume 1, 1963; COD 9008977). The relaxed volume is 6.9% larger. In the measured cell, the relaxed fractional coordinates put every atom within 0.12 Å of its measured place."], "notes_on_the_results": {"notes": ["Relaxed HgF: space group I4/mmm, 4 atoms in the primitive cell, 19.52 Å³ per atom, 9.34 g/cm³", "Neighbours: Hg has 1 F at 2.11 Å and 1 Hg at 2.53 Å (F–Hg–Hg 180°) [4 more F at 2.80 Å]. F has 1 Hg at 2.11 Å.", "The strongest bonds, judged by their lengths, form separate Hg₂F₂ groups, and the shortest contact between those is Hg–F at 2.80 Å.", "Elemental F couldn't be calculated in AM05, so there is no formation energy.", "Magnetism: no moments survive from a start with parallel spins.", "Band gap (AM05): 2.13 eV, indirect, from a point near k = (0.4, 0.37, 1) to the zone-boundary point k = (0, 0, 1). The least direct gap is 2.83 eV, at the zone-boundary point k = (0, 0, 1). Here k is in the reciprocal axes of the conventional cell."]}, "run_times": {"this_calculation": ["VASP, AM05 single point (4 atoms, 75 k-points, spin-polarised, light settings): 17 s on 16 vCPUs (Intel Xeon).", "The learned potential PET-OMat, finite-difference Hessian to precondition DFT's relaxation, 2 runs (4 atoms): 10 s each on 4 vCPUs (Intel Xeon).", "VASP, AM05 relaxation, 2 runs (4 atoms): 44 s (75 k-points, 4 steps) and 47 s (243 k-points, 3 steps) on 16 vCPUs (AMD EPYC).", "VASP, AM05 single point with band energies (4 atoms, 147 k-points, bands at 101 k-points): 23 s on 16 vCPUs (Intel Xeon).", "Together these used 36 vCPU-minutes."]}}